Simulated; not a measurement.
{"formula": "K2MnBr6", "space_group": "P2_1/c", "property": "electric field gradients and quadrupole couplings", "method": {"name": "r²SCAN+U+rVV10 (U = 1.7 eV on Mn)", "program": "dft", "known_error": "In our tests on 74 crystals, none a known magnet or with a U, 83 quadrupole couplings lay typically 10% from the measured ones, but small ones can be far off, and in four salts with nearly degenerate d orbitals Fe's Mössbauer splittings were mostly 1.6 to 3 times too large."}, "notes": ["The gradients are for atoms at rest. Vzz is the tensor's principal value of largest size. A coupling is the size of eQVzz/h, for the isotope's tabulated quadrupole moment Q (Stone, IAEA, INDC(NDS)-0833, 2021). A site's number counts its element's sites in the structure's order.", "The gradients are those of the magnetic state, whose order, uneven filling of the orbitals or slight distortion can give a site a gradient or an asymmetry that the structure's symmetry forbids. Where it makes a site's atoms differ, the largest is given. An NQR line leaves out the hyperfine field of that order, which would split it.", "The remaining notes are on the crystal's structure and ground state.", "In our tests on five chlorides and bromides, the gap in r²SCAN with a U was up to 1.5 eV too narrow.", "r²SCAN+U+rVV10 can choose the wrong magnetic order, or give one to a crystal that really has none."], "caution": "The crystal's structure or ground state is in some doubt; see the notes after the results.", "structure": {"cell": {"a": 7.072, "b": 7.08, "c": 12.717, "beta": 124.42}, "sites": [["K", "4e", 0.239, 0.0262, 0.7505], ["Mn", "2a", 0, 0, 0], ["Br", "4e", 0.1995, 0.2195, 0.4911], ["Br", "4e", 0.2644, 0.7088, 0.4846], ["Br", "4e", 0.2652, 0.5069, 0.7361]], "relaxed_in": "r²SCAN+U+rVV10 (U = 1.7 eV on Mn)", "starting_structure": "a guess, made by putting other elements into another crystal's structure, and relaxing or resizing it with learned potentials"}, "values": {"sites": {"K": {"Vzz_1e21_V_per_m2": 0.78, "asymmetry": 0.2, "isotope": "39K", "quadrupole_coupling_size_MHz": 1.14, "highest_NQR_line_MHz": 0.572}, "Mn": {"Vzz_1e21_V_per_m2": 0.23, "asymmetry": 0.1, "isotope": "55Mn", "quadrupole_coupling_size_MHz": 1.84, "highest_NQR_line_MHz": 0.55}, "Br1": {"Vzz_1e21_V_per_m2": 39.9, "asymmetry": 0.02, "Vzz_axis": "towards a neighbouring Mn", "isotope": "79Br", "quadrupole_coupling_size_MHz": 298, "highest_NQR_line_MHz": 149}, "Br2": {"Vzz_1e21_V_per_m2": 39.9, "asymmetry": 0.02, "Vzz_axis": "towards a neighbouring Mn", "isotope": "79Br", "quadrupole_coupling_size_MHz": 298, "highest_NQR_line_MHz": 149}, "Br3": {"Vzz_1e21_V_per_m2": 39.4, "asymmetry": 0.01, "Vzz_axis": "towards a neighbouring Mn", "isotope": "79Br", "quadrupole_coupling_size_MHz": 294, "highest_NQR_line_MHz": 147}}}, "ground_state": {"method": "r²SCAN+U+rVV10", "program": "dft", "energy_above_hull_meV_per_atom": 45, "magnetic_order": "ferromagnetic"}, "notes_on_the_results": {"notes": ["By Löwdin's projections, Br1's p orbital along the axis of Vzz holds 1.59 electrons, and the two across it 1.93 each on average; Br2's p orbital along the axis of Vzz holds 1.59 electrons, and the two across it 1.93 each on average; Br3's p orbital along the axis of Vzz holds 1.59 electrons, and the two across it 1.94 each on average. These counts move charge from anions to cations, so they compare only between sites with like neighbours, and to about 0.03 electron. In our tests such counts followed large changes of a gradient, but not always those of about 10%.", "The remaining notes are on the crystal's structure and ground state.", "The electrons with a U may settle in several states, and this is the lowest that a search found in this cell."]}, "run_times": {"this_property": ["r²SCAN+U+rVV10 single point with electric field gradients (18 atoms, 96 k-points, spin-polarised): 97 s on 16 vCPUs (Intel Xeon).", "r²SCAN+U+rVV10 single point (18 atoms, 96 k-points, spin-polarised): 61 s on 16 vCPUs (AMD EPYC).", "Together these used 42 vCPU-minutes."]}}